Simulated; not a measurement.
{"formula": "TlNpTiCl6", "space_group": "P-31c", "property": "altermagnetism and spin splitting", "method": {"name": "r²SCAN+U (U = 1 eV on Np and 1.4 eV on Ti)", "program": "dft", "known_error": "Its classing of a given order agreed with a second analysis for all 137 antiferromagnets in our tests, so it is as sure as the calculated order and structure."}, "notes": ["These values belong to the calculated collinear order, which may well not be the real one, and another order would have others.", "The values leave out spin–orbit coupling.", "The remaining notes are on the crystal's structure and ground state.", "The moments on neptunium are the spins alone, without the orbital moment, which opposes the spin and is usually as large or larger. The real moments on neptunium, and their order, may be quite different, or they may vanish.", "An order of f orbitals can distort a crystal far more here than it really does.", "In our tests on five chlorides and bromides, the gap in r²SCAN with a U was up to 1.5 eV too narrow.", "r²SCAN+U can choose the wrong magnetic order, or give one to a crystal that really has none."], "caution": "The crystal's structure or ground state is in some doubt; see the notes after the results.", "structure": {"cell": {"a": 6.94, "c": 13.874}, "sites": [["Tl", "2b", 0, 0, 0], ["Np", "2c", "1/3", "2/3", 0.25], ["Ti", "2d", "2/3", "1/3", 0.25], ["Cl", "12i", 0.0202, 0.3723, 0.6433]], "relaxed_in": "r²SCAN+U (U = 1 eV on Np and 1.4 eV on Ti)", "starting_structure": "a calculated one from the Alexandria database"}, "values": {"is_altermagnet": false, "largest_spin_moment_within_a_sphere_μB": 3.7}, "ground_state": {"method": "r²SCAN+U", "program": "dft", "energy_above_hull_meV_per_atom": 50, "magnetic_order": "antiferromagnetic", "kind_of_order_is_decided_in_this_method": false}, "notes_on_the_results": {"notes": ["In the calculated order, spins are opposed in all of the Np–Ti pairs at 4.01 Å. The real crystal's pattern can be another.", "It isn't an altermagnet, since an inversion takes one spin's atoms to the other's, which makes the two spins' bands the same at every k-point. None of the orders that were searched is one.", "The remaining notes are on the crystal's structure and ground state.", "The magnetic order is undecided, since the lowest states are too close to rank with confidence.", "The gap depends on the order: in r²SCAN+U and on the same k-points, another state, with a net moment of 2.0 μB per formula unit, has a gap that is 0.05 eV narrower.", "An order of the f orbitals strains the crystal by up to 1.0% and shifts atoms by up to 0.06 Å, which is averaged out in the structure that is given."]}}